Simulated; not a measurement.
{"subject": "Diffusion of one Si adatom on Pd(111)", "series": ["Adatoms on Pd(111), in which the adatom changes", "Si adatoms on metals' close-packed faces, in which the substrate's metal changes"], "substrate": "The cell has Pd₆₄ and one adatom, in 10.96 × 10.96 Å at 60°, and is 22.1 Å high. It was cut from the fcc crystal (a = 3.875 Å in PBEsol), with close-packed rows along x, and its lowest 32 atoms are held. The clean slab was relaxed in each semilocal method, also from one random shake, which found nothing lower by over 0.02 eV. No other reconstruction was tried, whatever the real face does.", "method": {"PBEsol": "Plane-wave PAW in the DFT code, with a cutoff of 420 eV (the middle of a smooth one), 3 × 3 k-points centred on Γ, Gaussian smearing of 0.15 eV extrapolated to zero, and a dipole correction. Sites and saddles were run without spin, unless a test of each found a lower magnetic state. Each site and saddle is converged to 0.03 eV/Å on DFT's own forces, and each saddle's DFT curvature along its path is negative or nearly zero, unless a doubt says otherwise. Forces had an SCF tolerance of 1e-6 eV an atom, which is looser than the default. Each energy had the default, and the program's search for lower electronic states. In a magnetic slab that search keeps the order of the slab's moments.", "r²SCAN+rVV10": "Converged in the same way at its own lattice constant (+0.4%), with a cutoff of 450 eV. Its points began at PBEsol's, and it had no search of its own for other sites or paths.", "RPBE": "Converged in the same way at its own lattice constant (+2.7%), with a cutoff of 420 eV. Its points began at PBEsol's, and it had no search of its own for other sites or paths.", "search": "The learned potential PET-MAD-S v1.6.0, corrected to this case's 9 PBEsol points, proposed the structures. From 6 unlike places it found 2 sites and traced 2 paths between sites, and 4 exchanges with one surface atom, of which DFT followed the lowest if it came within about 0.6 eV of the hops. Every energy here is DFT's, but which sites a saddle joins, and the stability of each point in other directions, rest on that corrected potential. An exchange that DFT didn't follow can still end far below the adatom's lowest site.", "left_out": "The energies have no zero-point or thermal part, and no spin–orbit coupling. The cell is neutral, and the surface has no defects but those named."}, "known_errors": ["Against 87 measured barriers on flat faces, mostly of metals, r²SCAN+rVV10's median error is 26% (0.08 eV), more often too high than too low, which misses our mark of 20%. Between cases that share an adatom or a substrate and differ by over 0.1 eV, it has the right order in 169 of 186 pairs, with a mean error of 47% of the mean difference. The measurements have errors too, and those of different laboratories sometimes differ severalfold. On the 67 that all three have, the median errors are 25% in r²SCAN+rVV10, 26% in PBEsol and 19% in RPBE.", "Against 26 measured adsorption energies of metal atoms, nearly all on metals, r²SCAN+rVV10's median error is 26% (0.53 eV; always guessing the measured median gives 15%), and it binds too strongly in 21. That misses our mark of 10%.", "A harder search from other starts, begun on another potential, was made for 24 random cases of this sort. It changed none of 31 barriers by over 0.03 eV, and 2 more had a value in only one of the searches. Rearranged structures are only met by chance, and it met one over 0.1 eV below the usual search's lowest in 1 of those cases. In one its lowest site was 1.6 eV (20%) higher.", "In 15 random cases on flat metals, two more layers with a finer k-mesh and more vacuum changed barriers by a mean of 0.01 eV (2% of their mean size) and at most 0.03 eV, and adsorption energies by a mean of 0.04 eV (1% or less of their mean size) and at most 0.14 eV. In 1 case the larger cell gave no barrier. In one more the two cells' lowest sites were unlike structures, 2.8 eV apart.", "In 11 random cases on flat metals, a wider cell changed barriers by a mean of 0.01 eV (3% of their mean size) and at most 0.07 eV, and adsorption energies by a mean of 0.04 eV (1% of their mean size) and at most 0.11 eV. In one more the two cells' lowest sites were unlike structures, 1.1 eV apart."], "meanings": "An adsorption energy is from the clean slab and the free atom, and is negative where the atom binds. A barrier for hopping is the highest saddle on the lowest route that was found from the adatom's lowest site to a copy of it, less that site's energy. A structure counts as rearranged, and not as a site, if an atom of the slab has left its place, or if the adatom lies over 2 Å below where it would touch the slab from above (by covalent radii).", "doubts": ["Some of these results are doubtful; see the notes after them."], "energies_eV": {"barrier for hopping, in the easiest direction": {"PBEsol": 0.253, "r²SCAN+rVV10": 0.256, "RPBE": 0.219}, "adsorption energy": {"PBEsol": -6.478, "r²SCAN+rVV10": -6.17, "RPBE": -5.468}}, "agreement_between_methods": ["The barrier for hopping spans 0.037 eV among these 3 methods, or 15% of their mean size.", "The adsorption energy spans 1.010 eV among these 3 methods, or 17% of their mean size.", "They agree on the sign of each energy that more than one of them gives."], "rates_per_second": {"about": "At 25, 100, 250 and 400 °C, for crossing one copy of that saddle from the site that its barrier counts from, by transition-state theory with no tunnelling or recrossing. Every method takes PBEsol's prefactors, which treat the adatom alone, on a held slab, as a quantum harmonic oscillator. The prefactors haven't been checked against measurements, and an error of 0.1 eV in a barrier changes a rate 49-fold at 25 °C and 5.6-fold at 400 °C.", "hopping, in the easiest direction": {"prefactor": "5.5e12, 5.4e12, 5.4e12, 5.4e12 (from vibrations of 7.1, 7.1 and 10.3 THz at the site, and 9.4 and 10.1 THz across the saddle)", "PBEsol": "2.9e8, 2.1e9, 2.0e10, 6.9e10", "r²SCAN+rVV10": "2.6e8, 1.9e9, 1.8e10, 6.5e10", "RPBE": "1.1e9, 6.0e9, 4.2e10, 1.2e11", "fastest_over_slowest": "4.2, 3.2, 2.3, 1.9"}}, "routes_in_PBEsol": {"barrier for hopping, in the easiest direction": "Routes of this height span the whole plane. On the corrected potential one of them has 2 moves, of 1.6 and 1.6 Å, and advances by (-1.4, 2.4) Å."}, "sites_and_saddles_in_PBEsol": {"lowest site": {"place": "an hcp hollow (above an atom of the second layer)", "nearest_neighbours_A": "3 Pd at 2.26", "height_over_the_clean_slab's_outermost_atom_A": 1.58, "most_displaced_atom_of_the_slab": "Pd, by 0.09 Å", "adatom's_Bader_charge_e": 1.02, "adatom's_Hirshfeld_moment_muB": 0.0, "change_in_the_work_function_eV": -0.15, "atoms_around_the_adatom_A": "Si 0.00 0.00 0.00; Pd -1.43 0.83 -1.54; Pd 1.43 0.83 -1.54; Pd 0.00 -1.66 -1.54; Pd 0.00 3.18 -1.57; Pd -2.76 -1.59 -1.57; Pd 2.76 -1.59 -1.57; Pd 0.00 0.00 -3.80"}, "saddle of the hop": {"energy_over_the_lowest_site_eV": 0.253, "place": "a bridge", "nearest_neighbours_A": "2 Pd at 2.21, 1 Pd at 2.58", "height_over_the_clean_slab's_outermost_atom_A": 1.54, "most_displaced_atom_of_the_slab": "Pd, by 0.20 Å", "adatom's_Bader_charge_e": 0.96, "adatom's_Hirshfeld_moment_muB": 0.0, "change_in_the_work_function_eV": -0.13, "adatom's_rough_share_of_the_motion_along_the_path": 0.9, "atoms_around_the_adatom_A": "Si 0.00 0.00 0.00; Pd -1.54 -0.06 -1.58; Pd 1.55 -0.06 -1.58; Pd 0.00 2.19 -1.36; Pd 0.00 -2.34 -1.40; Pd 0.00 -0.87 -3.76; Pd -2.78 2.33 -1.53; Pd 2.78 2.33 -1.53; Pd -2.77 -2.46 -1.54; Pd 2.77 -2.46 -1.54"}, "other site 1": {"energy_over_the_lowest_site_eV": 0.067, "place": "an fcc hollow (above no atom of the second layer)", "nearest_neighbours_A": "3 Pd at 2.26", "height_over_the_clean_slab's_outermost_atom_A": 1.64, "most_displaced_atom_of_the_slab": "Pd, by 0.08 Å", "adatom's_Bader_charge_e": 1.01, "adatom's_Hirshfeld_moment_muB": 0.0, "change_in_the_work_function_eV": -0.15, "atoms_around_the_adatom_A": "Si 0.00 0.00 0.00; Pd -1.41 -0.82 -1.57; Pd 1.41 -0.82 -1.57; Pd 0.00 1.63 -1.57; Pd 2.76 1.60 -1.62; Pd 0.00 -3.19 -1.62; Pd -2.76 1.60 -1.62; Pd -1.37 0.79 -3.85; Pd 1.37 0.79 -3.85; Pd 0.00 -1.58 -3.85"}}, "clean_surface": {"work_function_eV": {"PBEsol": 5.4, "r²SCAN+rVV10": 5.29, "RPBE": 5.04}, "top_layer's_d_band_centre_from_the_Fermi_level_eV": {"PBEsol": {"Pd": -1.79}}, "largest_Hirshfeld_moment_of_an_atom_muB": {"PBEsol": 0.0, "r²SCAN+rVV10": 0.5, "RPBE": 0.41}}, "free_atom": {"moment_muB": {"PBEsol": 2.0, "r²SCAN+rVV10": 2.0, "RPBE": 2.0}}, "notes_on_the_results": {"doubts": ["The clean slab is magnetic in r²SCAN+rVV10 (up to 0.50 μB on an atom) and RPBE (up to 0.41 μB on an atom), but not in PBEsol. That magnetism may be an error of the functional, which its values then carry."]}, "run_times": ["r²SCAN+rVV10 relaxation of a bulk metal in the DFT code (1 atoms): 9 s on 8 vCPUs (AMD EPYC).", "r²SCAN+rVV10 relaxation of a clean slab (64 atoms): 696 s on 16 vCPUs (AMD EPYC).", "PBEsol relaxation of a bulk metal in the DFT code (1 atoms): 7 s on 8 vCPUs (AMD EPYC).", "PBEsol relaxation of a clean slab, 2 runs (64 atoms): 76 to 222 s each on 16 vCPUs (AMD EPYC).", "search for sites and paths on the learned potential PET-MAD-S v1.6.0 (65 atoms): 253 s on 8 vCPUs (AMD EPYC).", "PBEsol single points that steer the search in the DFT code (65 atoms): 298 s on 16 vCPUs (Intel Xeon).", "search for sites and paths on the learned potential PET-MAD-S v1.6.0, corrected to the DFT points so far, 2 runs (65 atoms): 276 to 310 s each on 8 vCPUs (AMD EPYC).", "PBEsol points that settle a minimum, and its search for lower states, in the DFT code, 2 runs (65 atoms): 244 to 462 s each on 16 vCPUs (AMD EPYC, Intel Xeon).", "PBEsol points that settle a saddle, and its search for lower states, in the DFT code (65 atoms): 405 s on 16 vCPUs (Intel Xeon).", "PBEsol single point of a clean slab, with the search for lower states, in the DFT code (64 atoms): 229 s on 16 vCPUs (AMD EPYC).", "PBEsol states of a free atom in the DFT code (1 atoms): 39 s on 8 vCPUs (AMD EPYC).", "PBEsol single points for the adatom's vibrations in the DFT code, 2 runs (65 atoms): 236 to 272 s each on 16 vCPUs (AMD EPYC 9755, Intel Xeon).", "r²SCAN+rVV10 single point of a clean slab, with the search for lower states, in the DFT code (64 atoms): 250 s on 16 vCPUs (AMD EPYC).", "r²SCAN+rVV10 states of a free atom in the DFT code (1 atoms): 172 s on 8 vCPUs (AMD EPYC).", "r²SCAN+rVV10 points that settle a minimum, and its search for lower states, in the DFT code, 2 runs (65 atoms): 360 to 433 s each on 16 vCPUs (AMD EPYC, Intel Xeon).", "r²SCAN+rVV10 points that settle a saddle, and its search for lower states, in the DFT code (65 atoms): 553 s on 16 vCPUs (Intel Xeon).", "RPBE relaxation of a bulk metal in the DFT code (1 atoms): 12 s on 8 vCPUs (AMD EPYC).", "RPBE relaxation of a clean slab, 2 runs (64 atoms): 30 to 203 s each on 16 vCPUs (AMD EPYC).", "RPBE single point of a clean slab, with the search for lower states, in the DFT code (64 atoms): 193 s on 16 vCPUs (AMD EPYC).", "RPBE states of a free atom in the DFT code (1 atoms): 31 s on 8 vCPUs (AMD EPYC).", "RPBE points that settle a minimum, and its search for lower states, in the DFT code, 2 runs (65 atoms): 230 to 259 s each on 16 vCPUs (AMD EPYC).", "RPBE points that settle a saddle, and its search for lower states, in the DFT code (65 atoms): 280 s on 16 vCPUs (AMD EPYC)."]}